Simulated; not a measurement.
{"what": "Modifying a surface, as before an etch: added HF, on bare GaAs(110)", "coverage": "9 HF molecules in the cell, which is 6.7 per nm², or 3/2 for each (1×1) cell of the unreconstructed face", "series": "The coverage changes, through 1, 3, 6, 9 and 12 in the cell.", "method": "Plane-wave PAW DFT in our DFT code, with a smooth cutoff centred on 570 eV, a Γ-centred 3×3 mesh, a dipole correction, and Gaussian smearing of 0.02 eV, extrapolated to zero. Slabs and gases were relaxed in r²SCAN+rVV10. RPBE, rev-vdW-DF2 and HSE06 are single points on the r²SCAN+rVV10 structures and lattice, and of those only rev-vdW-DF2 has dispersion. The cell keeps the untreated lattice, so a modified layer can be strained. Energies have no zero-point, thermal or spin–orbit terms, and none is a barrier. Each slab's energy had a search for lower electronic states, spin-polarised ones included (a lighter one in HSE06). Each gas is the lowest of a few shapes, in each functional's own lowest spin, which needn't be the measured ground state.", "starting_surface": "Ga₃₀As₃₀, over 135.3 Å². The slab was cut from the bulk crystal, with 5 atomic layers and a bare, relaxed back. The lowest 2 are held.", "search": "Basin hopping with short anneals, on the learned potentials PET-MAD-XS and PET-MAD-S (1.6), which have no spin, tried 19,701 structures, with the added atoms on the surface, in its bonds and beneath it. The lowest structures on like materials and with other added elements were also tried here, first on a learned potential. The surface's own atoms could move, but none was added or lost. A structure didn't count if a molecule had come off (but for a hydride that hydrogen bonds hold), if two like added atoms had bonded, if one lay among the held atoms, or if it stood over 6 Å above the starting top. DFT calculated 16 of them and relaxed 13, with PET-MAD-S choosing the optimiser's steps. The lowest in this cell needn't be the real surface's form, nor one that it can reach.", "known_errors": "This kind's check against measurements passed for structures, and missed for energies and levels. In r²SCAN+rVV10, 25 bond lengths of adatoms on metals, Si and Ge were off by a mean 1.3% (0.03 Å), and the commonest site was right in all 30 layers, though for I on Ni(100) the lowest structure was a rebuilt one, and not the measured overlayer. It overbound H, O, Cl and I on metals by a mean 12% of the bond to the free atom (0.41 eV in 14 cases, against a mark of 8%), and by 28% in the four with a halogen. On those 14, rev-vdW-DF2 erred by 12% and RPBE by 5%. They take the lowest calculated coverage, which can be below the measured one. In r²SCAN+rVV10, eight changes of a work function, ionisation energy or electron affinity were off by a mean 38% (0.51 eV, against a mark of 25%), and 11 of 12 measured signs were right. The largest error was 87% (2.6 eV), for O on diamond, where the search found a rebuilt layer that the real surface needn't have. No binding energy was checked on a semiconductor. Against nine measured enthalpies of reactions among main-group gases, the bare electronic energies were off by a mean 2% (0.16 eV) in r²SCAN+rVV10, 8% in RPBE, 5% in rev-vdW-DF2 and 2% in HSE06. Against four of tungsten's fluorides, which also lack spin–orbit coupling, r²SCAN+rVV10 overbound by a mean 7% (0.9 eV). Removal energies haven't been checked against measurements, and aren't etch rates. They can jump by several eV between coverages, with how well the hole heals. Of about 1,600 whose remaining atoms another calculation also reached, a fifth were over 10% lower with the rest in its lowest known form. RPBE's removal energies can be far below the others'. In one test each on Si, TiN and HfO₂, relaxing the slabs in RPBE at its own volume raised them by 1, 5 and 19% (up to 0.65 eV), which closed under a fifth of that difference. A second search, twice as hard and from another seed, ended over 0.05 eV a cell above or below the first in 3 of 78 plain overlayers, and in 33 of 76 rebuilt layers. Those 33 differed by a median 3% of the mean reaction energy (0.04 eV), and four by over 10%. On the same structures and one k-point, VASP differed from our DFT code by a mean 0.7% in both 173 reaction energies (0.01 eV) and 100 removal energies (0.03 eV).", "lowest_structure_in_r²SCAN+rVV10": "The added atoms lie on the surface, and break none of its back bonds. Still whole: 3 of the 9 HF.", "reaction_energies_eV (negative is downhill)": [{"reaction": "HF(g) → HF(surface, split or whole)", "mean_from_the_starting_surface": {"r²SCAN+rVV10": -0.92, "RPBE": -0.47, "rev-vdW-DF2": -0.73, "HSE06": -0.7}, "methods_on_its_sign": "they agree", "mean_from_6_to_9_in_the_cell": {"r²SCAN+rVV10": -0.52, "RPBE": -0.19, "rev-vdW-DF2": -0.44, "HSE06": -0.38}}], "taking_off_an_atom": {"about": "The energy to take one atom of the surface into the gas, alone or with ligands from within 5 Å. PET-MAD-S ranked up to 12 unlike atoms that have enough within that reach, mostly with only their own and the nearest others, and DFT relaxed what the easiest of those left behind. That had no further search, so each value is an upper bound on its reaction's energy in this cell. A lone atom was taken from a modified site. Bonds and moves are net changes, since a like atom can drop into the hole. Only these products were tried.", "from_this_surface": [{"leaves_as": "GaF(g)", "its_unpaired_electrons_in_r²SCAN+rVV10": 0, "energy_eV": {"r²SCAN+rVV10": 3.17, "RPBE": 1.93, "rev-vdW-DF2": 2.32, "HSE06": 2.83}, "methods_on_the_sign": "they agree", "bonds_cut": {"As–Ga": 3}, "net_bonds_gained_by_the_rest": {"As–As": 1}, "its_ligands": "It had 1 of its 1 ligand already.", "atoms_tried": 10, "largest_move_of_the_rest_Å": 1.98}, {"leaves_as": "GaF₃(g)", "its_unpaired_electrons_in_r²SCAN+rVV10": 0, "energy_eV": {"r²SCAN+rVV10": 2.83, "RPBE": 1.79, "rev-vdW-DF2": 2.42, "HSE06": 2.45}, "methods_on_the_sign": "they agree", "bonds_cut": {"F–H": 2, "As–Ga": 3}, "net_bonds_gained_by_the_rest": {"F–H": 1, "As–H": 1}, "its_ligands": "It had 1 of its 3 ligands, and took 2 from other atoms.", "atoms_tried": 11, "largest_move_of_the_rest_Å": 3.46}], "from_the_starting_surface": [{"leaves_as": "Ga(g)", "its_unpaired_electrons_in_r²SCAN+rVV10": 1, "energy_eV": {"r²SCAN+rVV10": 5.01, "RPBE": 3.89, "rev-vdW-DF2": 4.36, "HSE06": 4.7}, "methods_on_the_sign": "they agree", "bonds_cut": {"As–Ga": 3}, "net_bonds_gained_by_the_rest": {"As–As": 1}, "atoms_tried": 2, "largest_move_of_the_rest_Å": 1.27}], "gave_no_value": ["AsF₃"]}, "the_modified_layer": {"about": "All in r²SCAN+rVV10, as means over each group. For the surface's own atoms, two numbers are the values before and after the modification. Bonds are judged by distance. A back bond joins two of the starting surface's atoms, other than H and terminal groups, and counts as broken once it's 25% longer or another atom has gone into it. ICOHP (more negative for a stronger covalent bond, and not a bond energy) and the bond order ICOBI come from our DFT code's own, still provisional projection, and compare only between bonds of the same elements. Bader's charges are left out where their basins are in doubt. Löwdin's depend on the projection, and show only trends.", "added_atoms": [{"atoms": "6 F, bonded to 1 Ga", "height_over_those_Å": 1.35, "Bader_charge_e": -0.75, "Löwdin_charge_e": -0.5, "F–Ga": {"length_Å": 1.786, "ICOHP_eV": -6.36, "ICOBI": 0.62}}, {"atoms": "3 F, bonded to 1 H", "height_over_those_Å": 0.26, "Bader_charge_e": -0.78, "Löwdin_charge_e": -0.48, "F–H": {"length_Å": 0.947, "ICOHP_eV": -9.17, "ICOBI": 0.64}}, {"atoms": "6 H, bonded to 1 As", "height_over_those_Å": 1.2, "Bader_charge_e": -0.11, "Löwdin_charge_e": 0.1, "H–As": {"length_Å": 1.5, "ICOHP_eV": -6.21, "ICOBI": 0.93}}, {"atoms": "3 H, bonded to 1 F", "height_over_those_Å": -0.26, "Bader_charge_e": 0.75, "Löwdin_charge_e": 0.48, "H–F": {"length_Å": 0.947, "ICOHP_eV": -9.17, "ICOBI": 0.64}}], "lowest_and_highest_added_atom_over_the_starting_top_Å": [0.91, 2.18], "mean_distance_to_the_nearest_like_added_atom_Å": {"F": 2.97, "H": 2.63}, "the_surface's_atoms": [{"atoms": "6 As, bonded to 1 H of the added atoms", "rise_Å": -0.27, "Bader_charge_e": [-0.63, -0.29], "change_of_Löwdin_charge_e": 0.2, "back_bonds_an_atom": {"before": 3.0, "kept": 3.0}, "kept_back_bonds": {"to": "Ga", "length_Å": [2.435, 2.435], "ICOHP_eV": [-5.25, -5.12], "ICOBI": [0.933, 0.807]}}, {"atoms": "6 Ga, bonded to 1 F of the added atoms", "rise_Å": 0.45, "Bader_charge_e": [0.68, 1.18], "change_of_Löwdin_charge_e": 0.28, "back_bonds_an_atom": {"before": 3.0, "kept": 3.0}, "kept_back_bonds": {"to": "As", "length_Å": [2.416, 2.433], "ICOHP_eV": [-5.45, -5.1], "ICOBI": [0.938, 0.79]}}], "broken_back_bonds_in_the_cell": 0, "held_by_hydrogen_bonds_alone": {"HF": 3}}, "levels_eV": {"about": "The edges are the highest filled and lowest empty levels on the mesh, from the vacuum over the top face. The whole slab's are often states of its untreated back, so the upper half's take only levels with a third or more of their weight above about the starting slab's middle, and can jump by 1 eV or more as a level crosses that share. They are a thin slab's, which may be surface states, and aren't the bulk's ionisation energy or electron affinity.", "edges": {"r²SCAN+rVV10": {"before": {"whole_slab": [-5.17, -4.08], "upper_half": [-5.17, -4.08]}, "after": {"whole_slab": [-6.71, -5.42], "upper_half": [-6.71, -5.14]}}, "HSE06": {"before": {"whole_slab": [-5.33, -3.91], "upper_half": [-5.33, -3.91]}, "after": {"whole_slab": [-6.96, -5.31], "upper_half": [-6.96, -4.97]}}}, "rise_of_the_vacuum_level_over_the_held_atoms'_potential": {"r²SCAN+rVV10": 1.51, "RPBE": 1.55, "rev-vdW-DF2": 1.56, "HSE06": 1.6}}, "other_structures": {"others_that_r²SCAN+rVV10_relaxed_to_within_0.01_to_0.2_eV_a_cell": 6, "some_with_other_sites_or_bonds (which needn't be the next lowest)": [{"r²SCAN+rVV10_energy_above_this_one_eV_a_cell": 0.21, "added_atoms": "7 F bonded to 1 Ga; 7 H bonded to 1 As; 2 F bonded to 1 H; 2 H bonded to 1 F. Broken bonds of the surface's own: 1."}]}, "structure": {"about": "Relaxed in r²SCAN+rVV10, in Cartesian Å, and without its 36 deepest atoms.", "cell": [[11.98, 0.0, 0.0], [0.0, 11.295, 0.0], [0.0, 0.0, 28.0]], "added": ["F 11.93 2.30 12.64", "F 4.06 2.30 12.64", "F 3.98 7.84 12.60", "H 4.02 3.21 12.39", "H 11.95 3.21 12.36", "H 4.00 8.75 12.34", "F 3.94 4.63 11.71", "F 0.03 4.61 11.67", "F 4.02 10.16 11.65", "F 8.01 4.40 11.53", "F 0.01 9.99 11.52", "F 7.95 9.98 11.49", "H 2.01 2.21 11.41", "H 6.09 2.22 11.40", "H 9.87 2.21 11.40", "H 9.99 7.92 11.38", "H 6.12 7.94 11.37", "H 1.86 7.96 11.37"], "others": ["Ga 3.99 5.74 10.30", "Ga 11.97 11.26 10.28", "Ga 4.01 0.01 10.26", "Ga 8.00 5.59 10.22", "Ga 7.99 11.20 10.20", "As 1.99 1.34 10.20", "As 9.96 1.31 10.20", "Ga 11.97 5.66 10.19", "As 6.04 7.02 10.19", "As 6.03 1.34 10.18", "As 9.97 7.02 10.18", "As 1.96 7.06 10.17", "As 3.99 4.25 8.31", "As 4.00 9.88 8.26", "As 11.97 4.20 8.25", "Ga 2.01 2.81 8.24", "As 11.97 9.90 8.23", "Ga 5.99 2.82 8.23", "Ga 9.97 2.78 8.22", "As 7.99 4.21 8.22", "Ga 6.00 8.46 8.19", "Ga 9.99 8.47 8.19", "Ga 1.98 8.50 8.19", "As 7.99 9.85 8.18"]}, "beyond_DFT": {"method": "The RPA is exact exchange and the random-phase approximation's correlation on PBEsol's orbitals, in our DFT code, as single points without spin on the r²SCAN+rVV10 structures, and rSE adds renormalised single excitations. The slabs have one shifted k-point, or 2×2 where that needed a large correction, and 10 Å or more of vacuum, and the response a cutoff of 200 eV, with our DFT code's own corrections for the mesh and that cutoff. A 2×2 mesh moved three such energies by at most 2%, and six with large corrections by 1 to 22% (about 0.02 eV at most). 400 eV moved three on Si(100) by about 1%. These values haven't been checked against measurements.", "k_mesh": "1×1", "reaction": "HF(g) → HF(surface, split or whole)", "mean_from_the_starting_surface_eV": {"RPA": -0.74, "RPA+rSE": -0.98}}, "run_times": ["r²SCAN+rVV10 relaxation of the starting surface in our DFT code, with other functionals' single points (60 atoms): 781 s on 16 vCPUs (AMD EPYC).", "r²SCAN+rVV10 relaxations of a gas in our DFT code, with other functionals' single points, 4 runs (1 to 4 atoms): 88 to 1,851 s each on 8 vCPUs (AMD EPYC, Intel Xeon).", "relaxations with the treatment undone, on the learned potential PET-MAD-S (1.6): 48 s on 16 vCPUs (Intel Xeon).", "r²SCAN+rVV10 relaxations of the surfaces that products leave behind, in our DFT code, with other functionals' single points, 3 runs (59 to 76 atoms): 2,454 to 12,741 s each on 16 vCPUs (AMD EPYC, Intel Xeon, Intel Xeon 6975P-C).", "HSE06 single points in our DFT code, from r²SCAN+rVV10's states (60 atoms): 89 s on one H200.", "basin hopping on the learned potentials PET-MAD-XS and PET-MAD-S (1.6), 2 runs (78 atoms): 1,293 to 1,791 s each on 16 vCPUs (AMD EPYC, Intel Xeon).", "r²SCAN+rVV10 relaxations of a coverage's candidates in our DFT code, with other functionals' single points (78 atoms): 6,661 s on 16 vCPUs (AMD EPYC).", "relaxations with a learned potential, and not DFT, 3 runs (78 atoms): 1 to 3 s each on one shared H100.", "HSE06 single points in our DFT code, from r²SCAN+rVV10's states (76 atoms): 4,620 s on 32 vCPUs (AMD EPYC).", "a look for atoms to remove, on the learned potential PET-MAD-S (1.6): 61 s on 16 vCPUs (AMD EPYC 9755).", "the RPA on PBEsol's orbitals, in our DFT code, 2 runs (60 to 78 atoms): 60 to 70 s each on one H100.", "the RPA on PBEsol's orbitals, in our DFT code (2 atoms): 10 s on one H200."]}